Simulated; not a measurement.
{"formula": "Rb2KHg2Cl7", "space_group": "I4/mmm", "property": "refractive index and optical absorption", "method": {"name": "r²SCAN+rVV10 by independent particles, moved to HSE06's gap, without excitons, local fields, phonons or spin–orbit coupling", "program": "dft", "known_error": "In our tests on 54 crystals with direct gaps over 1.2 eV, it missed the refractive index measured below the gap by 3% on average, while Abbe numbers were about a quarter too high, and absorption near the edge was often only half the measured."}, "notes": ["If p, d or f levels of Hg form a band edge, spin–orbit coupling mixes them, which can brighten a weak or forbidden transition, though not one that parity forbids, and can shrink the spread between polarisations.", "The onsets share the error of HSE06's gap. In our tests on 150 semiconductors to which it gave 1 to 4 eV, HSE06 missed the measured gap by 0.3 eV on average, and was up to about 1 eV too narrow in ionic ones."], "caution": "Some of these results are doubtful; see the notes after them.", "values": {"refractive_index_at_long_wavelengths": 1.83, "electronic_permittivity": 3.34, "refractive_index_at_589_nm": 1.9, "refractive_index_at_589_nm_by_polarisation": {"across c": 1.91, "along c": 1.9}, "birefringence_at_long_wavelengths": 0.002, "birefringence_at_589_nm": 0.009, "abbe_number": null, "onset_of_direct_absorption_at_1_per_μm_eV": 3.01, "onset_above_band_gap_eV": 1.37, "onset_of_direct_absorption_at_10_per_μm_eV": 3.52, "direct_absorption_at_589_nm_per_μm": 0, "efficiency_of_an_ideal_solar_cell_0.5_μm_thick_by_direct_absorption_percent": 2.1}, "structure": {"cell": {"a": 5.263, "c": 26.087}, "sites": [["Rb", "4e", 0, 0, 0.1766], ["K", "2a", 0, 0, 0], ["Hg", "4e", 0, 0, 0.3984], ["Cl", "2b", 0, 0, 0.5], ["Cl", "4e", 0, 0, 0.3], ["Cl", "8g", 0, 0.5, 0.0931]], "relaxed_in": "r²SCAN+rVV10", "starting_structure": "a calculated one from the Alexandria database"}, "ground_state": {"method": "r²SCAN+rVV10", "program": "dft", "energy_above_hull_meV_per_atom": 47, "magnetic_order": "none"}, "notes_on_the_results": {"notes": ["Every transition is moved up by 0.79 eV, which makes the least direct gap 2.99 eV, as in HSE06. The band gap in HSE06 is 1.63 eV, and without phonons nothing is absorbed between the two.", "The transition across r²SCAN+rVV10's least direct gap, at Γ, is weak: its Kane energy 2|p|²/m is 0.81 eV, as a mean over polarisations (1.2 across c and 0.00 along c). That is summed over the 2 transitions within about 0.03 eV of the lowest. The first transition at that point whose mean Kane energy is 1 eV or more lies 0.16 eV higher.", "Some polarisation reaches 1 per μm at 3.00 eV, and at 3.16 eV all of them do, a spread of 0.16 eV. By axis, it is first reached at 3.00 eV across c and 3.16 eV along c.", "Up to 10 eV, the mean ε₂, smoothed by 0.1 eV, has peaks of 1.2 at 3.6 eV, 3.0 at 4.8 eV, 2.8 at 5.4 eV and 1.9 at 7.2 eV.", "The mean index rises by 0.0718 from 656 to 486 nm, for an Abbe number of 12.6, which doesn't count, since with phonons the crystal would absorb some of that light across its indirect gap.", "Sunlight (AM1.5G) offers 24.5 mA/cm² above the band gap of 1.63 eV, of which a film 500 nm thick on a mirror, with no reflection at its front, absorbs 1.8 by direct transitions. With only the radiative loss of a perfect absorber with that gap, a film's efficiency would be 2.1%. With so indirect a gap a real film also absorbs with a phonon's help, as silicon does, and could be far more efficient.", "Spin–orbit coupling, which is left out, narrows the least direct gap by 0.05 eV, and may move the onsets by as much.", "The remaining notes are on the crystal's structure and ground state.", "At its size, the gap in r²SCAN+rVV10 is typically 20 to 40% too narrow, by our tests, and can be under half the real one."]}, "run_times": {"this_property": ["HSE06 single point with band energies (12 atoms, 49 k-points, bands at 5 k-points): 13 s on 16 vCPUs (AMD EPYC).", "r²SCAN+rVV10 single point with independent-particle optics (12 atoms, 100 k-points, 50-point k-mesh for the optics, 122 bands, k·p interpolation between the k-points): 67 s on 4 vCPUs (Intel Xeon).", "r²SCAN+rVV10 single point with independent-particle optics (12 atoms, 100 k-points, 1 k-point for the optics, 23 empty bands): 44 s on 4 vCPUs (Intel Xeon).", "Together these used 11 vCPU-minutes."]}}